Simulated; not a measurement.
{"series": "A molecule breaks one of a surface atom's bonds (the etchant: HF; the surface: amorphous Si₂N₂O with 1.7 NH₂, 3.4 OH and 3.4 NH per nm²; the site: 1; the bond: to *O (a back bond); the atom's end groups: F₃; the atom's bonds to the solid: 1; the earlier steps: 2 × HF)", "what_changes": "the proton's relay", "about": "These values are gathered from the members' own records, and the series may have further members that aren't given here. A pair of members is compared in the methods that have both. The methods disagree on it if two put it in opposite orders, each by more than any stated margin, and it's otherwise too close to tell if one is within that margin. Signs are counted likewise. A percentage is null where the mean size is within the margin. Agreement between methods doesn't show that they're right.", "quantities": [{"quantity": "the barrier from the lowest earlier minimum on the surface to the saddle, in eV", "methods_and_checks": ["Plane-wave PAW DFT on slabs in VASP 6.6.1, with no zero-point terms. A learned potential proposed the structures, r²SCAN+rVV10 converged them, and any other method is a single point on those. Where 17 saddles from the same search were set against experiments, mostly for small molecules on silicon and metals, r²SCAN+rVV10's energy from the gas was off by 0.38 eV on average (70% of their mean size), and too low in 16. Against seven measured activation energies of eliminations from silanes, halodisilanes and germanes in the gas, r²SCAN+rVV10 with zero-point terms was off by 0.18 eV on average (8%), and missed our mark on the changes between like reactions (0.28 eV off, or about 100% of their mean size). On those molecules ωB97M-V (7%) and CCSD(T) (5%) met our marks. The highest step of one atom's removal didn't predict the measured activation energies of eight whole etches of Si and SiO₂, and missed our mark. Three of those, all by halogens or their atoms, had a stage for which no path to a stable product was found, and the other five were off by 0.8 eV on average (about 80%). These checks, and any counts of repeated searches, are from calculations in our DFT code, another code. The quickest 26 of 28 steps that were searched afresh in both codes had the same sort of outcome, though in one a search found only a part of the path. Their r²SCAN+rVV10 barriers and other energies differed by a mean 0.018 eV (under 2%), and by at most 0.05 eV but for two reaction energies (0.13 and 0.28 eV), whose searches probably found different products. The other 2 weren't compared. RPBE has no dispersion term, so can put a state that dispersion binds, as it does a large adsorbed molecule, far too high. The methods' agreement is therefore also counted without it."]}, {"quantity": "the largest rise on the whole way from the reactants to the products, any desorption included, in eV", "methods_and_checks": ["Plane-wave PAW DFT on slabs in VASP 6.6.1, with no zero-point terms. A learned potential proposed the structures, r²SCAN+rVV10 converged them, and any other method is a single point on those. Where 17 saddles from the same search were set against experiments, mostly for small molecules on silicon and metals, r²SCAN+rVV10's energy from the gas was off by 0.38 eV on average (70% of their mean size), and too low in 16. Against seven measured activation energies of eliminations from silanes, halodisilanes and germanes in the gas, r²SCAN+rVV10 with zero-point terms was off by 0.18 eV on average (8%), and missed our mark on the changes between like reactions (0.28 eV off, or about 100% of their mean size). On those molecules ωB97M-V (7%) and CCSD(T) (5%) met our marks. The highest step of one atom's removal didn't predict the measured activation energies of eight whole etches of Si and SiO₂, and missed our mark. Three of those, all by halogens or their atoms, had a stage for which no path to a stable product was found, and the other five were off by 0.8 eV on average (about 80%). These checks, and any counts of repeated searches, are from calculations in our DFT code, another code. The quickest 26 of 28 steps that were searched afresh in both codes had the same sort of outcome, though in one a search found only a part of the path. Their r²SCAN+rVV10 barriers and other energies differed by a mean 0.018 eV (under 2%), and by at most 0.05 eV but for two reaction energies (0.13 and 0.28 eV), whose searches probably found different products. The other 2 weren't compared. RPBE has no dispersion term, so can put a state that dispersion binds, as it does a large adsorbed molecule, far too high. The methods' agreement is therefore also counted without it."]}, {"quantity": "the saddle's energy from the gas, in eV", "methods_and_checks": ["Plane-wave PAW DFT on slabs in VASP 6.6.1, with no zero-point terms. A learned potential proposed the structures, r²SCAN+rVV10 converged them, and any other method is a single point on those. Where 17 saddles from the same search were set against experiments, mostly for small molecules on silicon and metals, r²SCAN+rVV10's energy from the gas was off by 0.38 eV on average (70% of their mean size), and too low in 16. Against seven measured activation energies of eliminations from silanes, halodisilanes and germanes in the gas, r²SCAN+rVV10 with zero-point terms was off by 0.18 eV on average (8%), and missed our mark on the changes between like reactions (0.28 eV off, or about 100% of their mean size). On those molecules ωB97M-V (7%) and CCSD(T) (5%) met our marks. The highest step of one atom's removal didn't predict the measured activation energies of eight whole etches of Si and SiO₂, and missed our mark. Three of those, all by halogens or their atoms, had a stage for which no path to a stable product was found, and the other five were off by 0.8 eV on average (about 80%). These checks, and any counts of repeated searches, are from calculations in our DFT code, another code. The quickest 26 of 28 steps that were searched afresh in both codes had the same sort of outcome, though in one a search found only a part of the path. Their r²SCAN+rVV10 barriers and other energies differed by a mean 0.018 eV (under 2%), and by at most 0.05 eV but for two reaction energies (0.13 and 0.28 eV), whose searches probably found different products. The other 2 weren't compared. RPBE has no dispersion term, so can put a state that dispersion binds, as it does a large adsorbed molecule, far too high. The methods' agreement is therefore also counted without it."]}, {"quantity": "the adsorption energy, in eV", "methods_and_checks": ["Plane-wave PAW DFT on slabs in VASP 6.6.1, with no zero-point terms. A learned potential proposed the structures, r²SCAN+rVV10 converged them, and any other method is a single point on those. Where 17 saddles from the same search were set against experiments, mostly for small molecules on silicon and metals, r²SCAN+rVV10's energy from the gas was off by 0.38 eV on average (70% of their mean size), and too low in 16. Against seven measured activation energies of eliminations from silanes, halodisilanes and germanes in the gas, r²SCAN+rVV10 with zero-point terms was off by 0.18 eV on average (8%), and missed our mark on the changes between like reactions (0.28 eV off, or about 100% of their mean size). On those molecules ωB97M-V (7%) and CCSD(T) (5%) met our marks. The highest step of one atom's removal didn't predict the measured activation energies of eight whole etches of Si and SiO₂, and missed our mark. Three of those, all by halogens or their atoms, had a stage for which no path to a stable product was found, and the other five were off by 0.8 eV on average (about 80%). These checks, and any counts of repeated searches, are from calculations in our DFT code, another code. The quickest 26 of 28 steps that were searched afresh in both codes had the same sort of outcome, though in one a search found only a part of the path. Their r²SCAN+rVV10 barriers and other energies differed by a mean 0.018 eV (under 2%), and by at most 0.05 eV but for two reaction energies (0.13 and 0.28 eV), whose searches probably found different products. The other 2 weren't compared. RPBE has no dispersion term, so can put a state that dispersion binds, as it does a large adsorbed molecule, far too high. The methods' agreement is therefore also counted without it."], "members": [{"member": "HF", "note": "Its own record lists a doubt. In its adsorbed complex a proton is shared or has passed to a base. On its path the second molecule reacts by itself, and relays no proton, and the first only takes its place afterwards. The search also met a form of this surface that is 0.3 eV lower in r²SCAN+rVV10, in which the dative NH₂ has passed a proton to a neighbouring NH₂. So the site as described, from which the energies count, is only metastable.", "r²SCAN+rVV10": -1.75, "HSE06-D3(BJ)": -1.61, "rev-vdW-DF2": -1.66, "RPBE": -1.05}, {"member": "H₂O", "note": "Its own record lists a doubt. In its adsorbed complex a proton is shared or has passed to a base. The search also met a form of this surface that is 0.3 eV lower in r²SCAN+rVV10, in which the dative NH₂ has passed a proton to a neighbouring NH₂. So the site as described, from which the energies count, is only metastable.", "r²SCAN+rVV10": -1.71, "HSE06-D3(BJ)": -1.53, "rev-vdW-DF2": -1.62, "RPBE": -0.86}, {"member": "NH₃", "note": "Its own record lists a doubt. In its adsorbed complex a proton is shared or has passed to a base. Another step's search met a form of this surface that is 0.3 eV lower in r²SCAN+rVV10, in which the dative NH₂ has passed a proton to a neighbouring NH₂. So the site as described, from which the energies count, is only metastable.", "r²SCAN+rVV10": -1.58, "HSE06-D3(BJ)": -1.45, "rev-vdW-DF2": -1.5, "RPBE": -0.79}, {"member": "a group of the surface", "note": "Its value was withheld. The search also met a form of this surface that is 0.3 eV lower in r²SCAN+rVV10, in which the dative NH₂ has passed a proton to a neighbouring NH₂. So the site as described, from which the energies count, is only metastable."}, {"member": "none", "note": "Its value was withheld. The search also met a form of this surface that is 0.3 eV lower in r²SCAN+rVV10, in which the dative NH₂ has passed a proton to a neighbouring NH₂. So the site as described, from which the energies count, is only metastable."}], "agreement": {"margin": 0.03, "all methods but RPBE": {"on_each_member's_sign": {"agree": 3, "disagree": 0}, "on_each_pair's_order": {"agree": 3, "disagree": 0}}, "all methods": {"on_each_member's_sign": {"agree": 3, "disagree": 0}, "on_each_pair's_order": {"agree": 3, "disagree": 0}}, "HSE06-D3(BJ) against r²SCAN+rVV10": {"on_each_member's_sign": {"agree": 3, "disagree": 0}, "on_each_pair's_order": {"agree": 3, "disagree": 0}, "mean_difference": 0.15, "mean_absolute_difference_as_percent_of_the_mean_size": 8.9, "mean_absolute_difference_in_changes_between_members_as_percent_of_their_mean_size": 29.4}, "rev-vdW-DF2 against r²SCAN+rVV10": {"on_each_member's_sign": {"agree": 3, "disagree": 0}, "on_each_pair's_order": {"agree": 3, "disagree": 0}, "mean_difference": 0.0867, "mean_absolute_difference_as_percent_of_the_mean_size": 5.2, "mean_absolute_difference_in_changes_between_members_as_percent_of_their_mean_size": 5.9}, "RPBE against r²SCAN+rVV10": {"on_each_member's_sign": {"agree": 3, "disagree": 0}, "on_each_pair's_order": {"agree": 3, "disagree": 0}, "mean_difference": 0.78, "mean_absolute_difference_as_percent_of_the_mean_size": 46.4, "mean_absolute_difference_in_changes_between_members_as_percent_of_their_mean_size": 88.2}}}, {"quantity": "the reaction energy, in eV", "methods_and_checks": ["Plane-wave PAW DFT on slabs in VASP 6.6.1, with no zero-point terms. A learned potential proposed the structures, r²SCAN+rVV10 converged them, and any other method is a single point on those. Where 17 saddles from the same search were set against experiments, mostly for small molecules on silicon and metals, r²SCAN+rVV10's energy from the gas was off by 0.38 eV on average (70% of their mean size), and too low in 16. Against seven measured activation energies of eliminations from silanes, halodisilanes and germanes in the gas, r²SCAN+rVV10 with zero-point terms was off by 0.18 eV on average (8%), and missed our mark on the changes between like reactions (0.28 eV off, or about 100% of their mean size). On those molecules ωB97M-V (7%) and CCSD(T) (5%) met our marks. The highest step of one atom's removal didn't predict the measured activation energies of eight whole etches of Si and SiO₂, and missed our mark. Three of those, all by halogens or their atoms, had a stage for which no path to a stable product was found, and the other five were off by 0.8 eV on average (about 80%). These checks, and any counts of repeated searches, are from calculations in our DFT code, another code. The quickest 26 of 28 steps that were searched afresh in both codes had the same sort of outcome, though in one a search found only a part of the path. Their r²SCAN+rVV10 barriers and other energies differed by a mean 0.018 eV (under 2%), and by at most 0.05 eV but for two reaction energies (0.13 and 0.28 eV), whose searches probably found different products. The other 2 weren't compared. RPBE has no dispersion term, so can put a state that dispersion binds, as it does a large adsorbed molecule, far too high. The methods' agreement is therefore also counted without it. A relay comes back unchanged, so it can't change this energy. Any differences here only show which forms of the surface and the product each case's search found."], "members": [{"member": "HF", "note": "Its own record lists a doubt. In its adsorbed complex a proton is shared or has passed to a base. On its path the second molecule reacts by itself, and relays no proton, and the first only takes its place afterwards. The search also met a form of this surface that is 0.3 eV lower in r²SCAN+rVV10, in which the dative NH₂ has passed a proton to a neighbouring NH₂. So the site as described, from which the energies count, is only metastable. It's to the lowest product found. The path's own is -0.58 eV in r²SCAN+rVV10.", "r²SCAN+rVV10": -0.69, "HSE06-D3(BJ)": -0.63, "rev-vdW-DF2": -0.73, "RPBE": -1.64}, {"member": "H₂O", "note": "Its own record lists a doubt. In its adsorbed complex a proton is shared or has passed to a base. The search also met a form of this surface that is 0.3 eV lower in r²SCAN+rVV10, in which the dative NH₂ has passed a proton to a neighbouring NH₂. So the site as described, from which the energies count, is only metastable.", "r²SCAN+rVV10": -0.65, "HSE06-D3(BJ)": -0.57, "rev-vdW-DF2": -0.67, "RPBE": -1.56}, {"member": "NH₃", "note": "Its own record lists a doubt. In its adsorbed complex a proton is shared or has passed to a base. Another step's search met a form of this surface that is 0.3 eV lower in r²SCAN+rVV10, in which the dative NH₂ has passed a proton to a neighbouring NH₂. So the site as described, from which the energies count, is only metastable.", "r²SCAN+rVV10": -0.65, "HSE06-D3(BJ)": -0.58, "rev-vdW-DF2": -0.67, "RPBE": -1.56}, {"member": "a group of the surface", "note": "Its own record lists a doubt. The search also met a form of this surface that is 0.3 eV lower in r²SCAN+rVV10, in which the dative NH₂ has passed a proton to a neighbouring NH₂. So the site as described, from which the energies count, is only metastable. It's to the lowest product found. The path's own is -0.52 eV in r²SCAN+rVV10.", "r²SCAN+rVV10": -0.69, "HSE06-D3(BJ)": -0.62, "rev-vdW-DF2": -0.73, "RPBE": -1.64}, {"member": "none", "note": "Its own record lists a doubt. The search also met a form of this surface that is 0.3 eV lower in r²SCAN+rVV10, in which the dative NH₂ has passed a proton to a neighbouring NH₂. So the site as described, from which the energies count, is only metastable. It's to the lowest product found. The path's own is -0.58 eV in r²SCAN+rVV10.", "r²SCAN+rVV10": -0.69, "HSE06-D3(BJ)": -0.63, "rev-vdW-DF2": -0.73, "RPBE": -1.64}], "agreement": {"margin": 0.03, "all methods but RPBE": {"on_each_member's_sign": {"agree": 5, "disagree": 0}, "on_each_pair's_order": {"agree": 6, "disagree": 0, "too_close_to_tell": 4}}, "all methods": {"on_each_member's_sign": {"agree": 5, "disagree": 0}, "on_each_pair's_order": {"agree": 6, "disagree": 0, "too_close_to_tell": 4}}, "HSE06-D3(BJ) against r²SCAN+rVV10": {"on_each_member's_sign": {"agree": 5, "disagree": 0}, "on_each_pair's_order": {"agree": 6, "disagree": 0, "too_close_to_tell": 4}, "mean_difference": 0.068, "mean_absolute_difference_as_percent_of_the_mean_size": 10.1, "mean_absolute_difference_in_changes_between_members_as_percent_of_their_mean_size": null}, "rev-vdW-DF2 against r²SCAN+rVV10": {"on_each_member's_sign": {"agree": 5, "disagree": 0}, "on_each_pair's_order": {"agree": 6, "disagree": 0, "too_close_to_tell": 4}, "mean_difference": -0.032, "mean_absolute_difference_as_percent_of_the_mean_size": 4.7, "mean_absolute_difference_in_changes_between_members_as_percent_of_their_mean_size": null}, "RPBE against r²SCAN+rVV10": {"on_each_member's_sign": {"agree": 5, "disagree": 0}, "on_each_pair's_order": {"agree": 6, "disagree": 0, "too_close_to_tell": 4}, "mean_difference": -0.934, "mean_absolute_difference_as_percent_of_the_mean_size": 138.6, "mean_absolute_difference_in_changes_between_members_as_percent_of_their_mean_size": null}}}]}